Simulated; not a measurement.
{"formula": "HgZn3Se4", "space_group": "Pmn2_1", "property": "point defect", "of": {"defect": "Hg vacancy"}, "method": {"name": "HSE06 supercell at one k-point, with the atoms held where r²SCAN+rVV10 left them after a search in PBEsol, and corrected for its size", "program": "VASP 6.6.1, with our DFT code for the band gap and the permittivities, and pydefect 0.10.1 for the correction", "known_error": "This sort of defect wasn't checked systematically, but donors' levels deeper than 0.1 eV were 0.3 eV from measured ones on average, and anion vacancies' 0.5 eV; it binds localised holes less deeply than our study in r²SCAN, by up to 2 eV in the widest gaps."}, "notes": ["Charges from +2 to −2 were calculated, in a supercell of 48 atoms whose images lie 9.7 Å apart. There, at one mean-value k-point, away from Γ, VASP relaxed 29 defect structures with PBEsol, and then, with r²SCAN+rVV10, the best at each charge that the defect held. A relaxation stops, often at its first step in the second functional, once it is predicted to gain under 4 meV more in the first or 8 meV in the second, and that gain is counted. One that runs out of steps may have up to 50 meV left. The size correction (after Kumagai and Oba) uses a static permittivity of 10.9 to 11.7 by axis.", "The remaining notes are on the crystal's structure and ground state.", "Without spin–orbit coupling, a narrow gap in r²SCAN+rVV10 of a compound of Sb, Te, Hg or Tl can be too wide as well as too narrow."], "caution": "Some of these results are doubtful; see the notes after them.", "structure": {"cell": {"a": 8.127, "b": 7.031, "c": 6.69}, "sites": [["Hg", "2a", 0, 0.1651, 0], ["Zn", "2a", 0, 0.8261, 0.4948], ["Zn", "4b", 0.2495, 0.3357, 0.4927], ["Se", "2a", 0, 0.161, 0.3953], ["Se", "2a", 0, 0.8109, 0.86], ["Se", "4b", 0.2364, 0.6579, 0.3583]], "relaxed_in": "r²SCAN+rVV10", "starting_structure": "a calculated one from the Alexandria database"}, "values": {"host_band_gap_eV": 1.69, "stable_charges": null, "transition_levels": [{"charges": "+2/0", "above_valence_band_eV": 0.29, "below_conduction_band_eV": 1.4}, {"charges": "0/-2", "above_valence_band_eV": null, "below_conduction_band_eV": null}]}, "ground_state": {"method": "r²SCAN+rVV10", "program": "our DFT code", "energy_above_hull_meV_per_atom": 15, "magnetic_order": "none"}, "notes_on_the_results": {"notes": ["VASP then ran HSE06 on six of the defect's structures and on the perfect cell, with the atoms held. Those are the states that were stable in r²SCAN or might become so, and the hybrid hasn't tested any other charge. The valence-band top is the perfect cell's highest level, moved by r²SCAN's step from its k-point to the true top, and the gap of 1.7 eV is HSE06's by our DFT code. These values leave out spin–orbit coupling, which narrows the ground state's gap by 0.10 eV.", "A hybrid can put a charge's structures and spins in another order than r²SCAN+rVV10 does, and tends to favour bonds between anions. So any other one that r²SCAN+rVV10 had relaxed was to be repeated too, if by r²SCAN+rVV10's differences of energy it would come within 0.2 eV of being stable in HSE06, or within 0.8 eV where it has more such bonds than r²SCAN+rVV10's choice. None came so near.", "The level (+2/0) lies 0.29 eV above the valence-band top and 1.40 eV below the conduction-band bottom. It takes more than one electron at once (negative U), and there the charge +1 lies 0.80 eV higher.", "At a charge of −2, its 4 nearest Se (at first 2.65 Å away) move about 0.25 Å inwards. At a charge of 0, one Se atom nearby moves 1.0 Å towards the site, and then has 1 Se at 2.43 Å and 2 Zn at 2.47 to 2.52 Å, while one other Se atom moves 0.9 Å towards the site. At a charge of +2, one Se atom nearby moves 3.2 Å, into the empty site, and then has 3 Se at 2.55 to 2.61 Å.", "At a charge of 0 or above, the vacancy's holes can bond the anions around it in many ways. So further starting structures brought those anions together, or moved one towards the empty site. The most promising new structures, if any, were also relaxed in r²SCAN+rVV10, and count where it finds them clearly lower. A still lower one isn't ruled out. That near the valence-band top, and at so high a charge, (+2/0) may not lie in the gap at all, given the error of the correction for the cell's size.", "At a charge of +2 it has in effect become Se on Hg's site beside a vacancy of Se. No barrier to that change was calculated, so a plain vacancy may persist, with other levels. Only the nearest neighbours are listed, so longer bonds may be left out.", "Separate calculations, on this crystal or similar ones, suggest that, at a charge of +2, +1 or 0, the vacancy may have a lower structure than this search found. So the values that this is estimated to change most aren't given, and others may be off by some tenths of an eV. The other values and notes are for the structures that were found, which may persist behind a barrier that wasn't calculated."]}, "run_times": {"this_property": ["Our DFT code, r²SCAN single point, 2 runs (16 atoms): 26 s (36 k-points) and 62 s (96 k-points) on 4 vCPUs (Intel Xeon).", "Our DFT code, r²SCAN single point with band energies (16 atoms, 36 k-points, bands at 72 k-points): 19 s on 16 vCPUs (AMD EPYC).", "Our DFT code, r²SCAN single point with band energies, 2 runs (16 atoms): 12 s (36 k-points, bands at 5 k-points) and 51 s (54 k-points, bands at 4 k-points) on 4 vCPUs.", "Our DFT code, HSE06 single point (16 atoms, 54 k-points): 4.9 min on 16 vCPUs (AMD EPYC).", "Our DFT code, r²SCAN DFPT Γ-point phonons, permittivity and Born charges with their ground state (16 atoms, 72 k-points, 150-point k-mesh for the density and further k-points of its own for the field's response): 16 min on 4 vCPUs (Intel Xeon 6975P-C).", "pydefect, finite-size charge corrections, 34 runs: 1 to 6 s each on 4 vCPUs (AMD EPYC), summing to 82 s.", "Its runs, timed or not, include those on the perfect crystal, and the semilocal search for the defect's structures."]}}